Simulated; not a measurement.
{"formula": "Zr3Au", "space_group": "Pm-3n", "property": "relaxed structure and ground state", "method": {"name": "MS2", "program": "VASP 6.6.1", "in_general": "The crystal is relaxed with density functional theory in VASP, a plane-wave PAW code, using MS2, a meta-GGA functional, with spin. DFT starts from a learned potential's guess (PET-MAD or PET-OMat) where that lies near the starting structure, and from the starting structure too where the guess goes far. A few collinear magnetic orders are tried wherever a moment survives, and the relaxation keeps the starting symmetry unless such an order lowers it. All this is at 0 K, for perfectly ordered crystals, without zero-point energy, spin–orbit coupling, a Hubbard U or long-range dispersion forces. VASP gives the energies, forces and stresses, and our own optimiser moves the atoms and the cell, with the stress corrected for the finite cutoff. In our tests, runs on one structure settled in states up to 0.17 eV per atom apart, and volumes were up to 8% too small."}, "values": {"volume_Å3_per_atom": 20.56, "density_g_per_cm3": 9.51, "formation_energy_eV_per_atom": -0.385, "band_gap_eV": 0.0, "magnetic_order": "none"}, "structure": {"cell": {"a": 5.479}, "sites": [["Zr", "6c", 0.25, 0, 0.5], ["Au", "2a", 0, 0, 0]], "relaxed_in": "MS2", "starting_structure": "a measured one from the Crystallography Open Database", "before_relaxation": {"space_group": "Pm-3n", "cell": {"a": 5.486}, "sites": [["Zr", "6c", 0.25, 0, 0.5], ["Au", "2a", 0, 0, 0]]}}, "measured": ["Measured at an unlisted temperature: a = 5.486 Å (Zeitschrift für Metallkunde 53, 433, 1962; COD 1510331). The relaxed volume is 0.4% smaller."], "notes_on_the_results": {"notes": ["Relaxed Zr₃Au: space group Pm-3n, 8 atoms in the primitive cell, 20.56 Å³ per atom, 9.51 g/cm³", "Neighbours: Zr has 10 Zr (2 at 2.74 and 8 at 3.35 Å) and 4 Au at 3.06 Å. Au has 12 Zr at 3.06 Å [icosahedron].", "Formation energy: −0.385 eV per atom, from hcp Zr (space group P6_3/mmc) and fcc Au (space group Fm-3m).", "Magnetism: no moments. No lower state came from starting with parallel or opposed spins. The first, coarse run had moments, which died in the relaxation.", "Band gap (MS2): none, so it is a metal. The density of states at the Fermi level, averaged over about 0.1 eV, is 1.01 per eV per atom."]}, "run_times": {"this_calculation": ["VASP, MS2 single point, 7 runs: from 87 s (8 atoms, 128 k-points, light settings) to 18 min (16 atoms, 64 k-points, spin-polarised, light settings) on 4 vCPUs (AMD EPYC), summing to 37 min.", "VASP, MS2 single point, 2 runs (16 atoms, spin-polarised, light settings): 4.9 min (4×4×4 k-mesh) and 11 min (64 k-points) on 16 vCPUs.", "The learned potential PET-OMat, finite-difference Hessian to precondition DFT's relaxation, 2 runs (8 atoms): 11 to 12 s each on 4 vCPUs (AMD EPYC).", "VASP, MS2 relaxation, 2 runs (8 atoms, 128 k-points, spin-polarised, 2 steps): 3.3 to 5.1 min each on 16 vCPUs (AMD EPYC).", "VASP, MS2 single point with band energies (8 atoms, 250 k-points, bands at 48 k-points): 9.1 min on 4 vCPUs (AMD EPYC).", "Together these used 9.6 vCPU-hours."]}}